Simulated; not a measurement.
{"formula": "EuMoO4Cl", "space_group": "P-1", "property": "refractive index and optical absorption", "method": {"name": "r²SCAN by independent particles, moved to HSE06's gap, without excitons, local fields, phonons or spin–orbit coupling", "program": "dft", "known_error": "We have no test on magnets, and in our tests on 54 other crystals with direct gaps over 1.2 eV, it missed the refractive index measured below the gap by 3% on average."}, "notes": ["Spin–orbit coupling, which is left out, splits a partly filled f shell, and may change the gap and this spectrum markedly.", "The onsets share the error of HSE06's gap. We have no test on trivalent europium, whose empty 4f level may set the gap, and in our tests on three chalcogenides of divalent europium, whose gaps start from 4f levels, HSE06 was 1 to 1.5 eV narrower than the measured gap.", "The remaining notes are on the crystal's structure and ground state.", "r²SCAN puts Eu's filled 4f levels too high, which narrows the gap of a compound of divalent Eu or closes it, and its volume can be 5% too small. It also binds trivalent Eu too weakly, by about 0.6 eV for each Eu atom beyond its usual error, in our test against measurement.", "Beside the open 4f shell of trivalent Ce, Eu or Yb, the gap in r²SCAN usually opens at the 4f levels, and was 4 to 8 times too narrow in our tests on five oxides.", "r²SCAN can choose the wrong magnetic order, or give one to a crystal that really has none."], "caution": "Some of these results are doubtful; see the notes after them.", "structure": {"cell": {"a": 6.309, "b": 6.467, "c": 6.926, "alpha": 75.81, "beta": 76.96, "gamma": 70.75}, "sites": [["Eu", "2i", 0.2285, 0.2211, 0.3782], ["Mo", "2i", 0.3692, 0.3586, 0.7641], ["O", "2i", 0.1134, 0.4937, 0.662], ["O", "2i", 0.3137, 0.2834, 0.0263], ["O", "2i", 0.4516, 0.4695, 0.3013], ["O", "2i", 0.4856, 0.1186, 0.6466], ["Cl", "2i", 0.0004, 0.9763, 0.2673]], "relaxed_in": "r²SCAN", "starting_structure": "a calculated one from the Materials Project"}, "values": {"refractive_index_at_long_wavelengths": 2.02, "electronic_permittivity": 4.08, "refractive_index_at_589_nm": 2.76, "refractive_index_at_589_nm_by_polarisation": {"at 54° from b": 1.97, "nearly perpendicular to the ab plane": 2.63, "at 35° from a": 3.47}, "birefringence_at_long_wavelengths": 0.252, "birefringence_at_589_nm": 1.507, "abbe_number": null, "onset_of_direct_absorption_at_1_per_μm_eV": 2.11, "onset_above_band_gap_eV": 0.01, "onset_of_direct_absorption_at_10_per_μm_eV": 2.13, "direct_absorption_at_589_nm_per_μm": 0, "efficiency_of_an_ideal_solar_cell_0.5_μm_thick_by_direct_absorption_percent": 20.3}, "ground_state": {"method": "r²SCAN", "program": "dft", "energy_above_hull_meV_per_atom": 0, "magnetic_order": "ferromagnetic", "kind_of_order_is_decided_in_this_method": false}, "notes_on_the_results": {"notes": ["Every transition is moved up by 1.74 eV, which makes the least direct gap 2.11 eV, as in HSE06. That is also its band gap.", "The transition across r²SCAN's least direct gap, at Γ, is weak: its Kane energy 2|p|²/m is 0.02 eV, as a mean over polarisations. No transition at that point up to 3.0 eV higher has a mean Kane energy of 1 eV. But absorption is strong just above that gap, so the transition across the least direct gap doesn't describe the edge.", "Some polarisation reaches 1 per μm at 2.11 eV, and at 2.29 eV all of them do, a spread of 0.18 eV. The first polarisation lies at 34° from a and the last at 53° from a, 87° apart.", "Up to 9 eV, the mean ε₂, smoothed by 0.1 eV, has peaks of 3.1 at 2.3 eV and 4.4 at 6.9 eV.", "The mean index doesn't rise from 656 nm to 486, where it is 2.26 and 1.77, so it has no Abbe number.", "Sunlight (AM1.5G) offers 12.4 mA/cm² above the band gap of 2.11 eV, of which a film 500 nm thick on a mirror, with no reflection at its front, absorbs 12.2. With only the radiative loss of a perfect absorber with that gap, a film's efficiency would be 20.3%. That is as uncertain as the absorption near the edge.", "The shift exceeds the gap that it corrects, so the strength of the absorption near the edge is uncertain. Where that absorption is strong, the index is uncertain too, even at long wavelengths. In a magnet one shift for all transitions is crude, and those within an ion's own shell, which colour many such crystals, are missing. r²SCAN misplaces the f levels of Eu, so the transitions from or to them are unreliable.", "The remaining notes are on the crystal's structure and ground state.", "The crystal's relaxation began in space group C2/m with 14 atoms in the primitive cell, and didn't keep that symmetry.", "Its Eu has a moment of about 6 μB, which marks it as trivalent, or nearly so. The real trivalent ion has no moment in its ground state, since its orbital moment, which is left out here, cancels its spin. r²SCAN also puts its one empty majority-spin 4f level at or just above the Fermi level, which closes any real gap or makes it far too narrow.", "The magnetic order is undecided, since the lowest states are too close to rank with confidence.", "The gap depends on the order: in r²SCAN and on the same k-points, another state, with opposed spins and no net moment, has a gap that is 0.07 eV wider."]}, "run_times": {"this_property": ["HSE06 single point with band energies (14 atoms, 36 k-points, bands at 7 k-points, spin-polarised): 87 s on 16 vCPUs (AMD EPYC).", "r²SCAN single point with independent-particle optics (14 atoms, 168 k-points, 84-point k-mesh for the optics, 153 bands, k·p interpolation between the k-points, spin-polarised): 44 s on 16 vCPUs (AMD EPYC).", "r²SCAN single point with independent-particle optics (14 atoms, 168 k-points, 1 k-point for the optics, 52 empty bands, spin-polarised): 2.6 min on 16 vCPUs (AMD EPYC).", "Together these used 77 vCPU-minutes."]}}